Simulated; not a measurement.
{"formula": "Zn4B6O12S", "space_group": "I-43m", "property": "core-level shift in X-ray photoemission", "of": {"line": "S 2p", "reference": "2H-TaS₂, in space group 194"}, "method": {"name": "r²SCAN without spin–orbit coupling, with a core electron taken out of one atom in a supercell of 92 atoms, and the valence electrons relaxed (ΔSCF). Our own script subtracts the reference crystal's result", "program": "VASP 6.6.1, with our DFT code and pydefect 0.10.1 for a charged supercell's images", "known_error": "In our tests on 16 lines of oxides with a gap, 11 shifts were 0.4 to 1.5 eV above the measured ones, by 1.1 on average, and the others, which were Ti's and those of the narrow-gap Bi₂O₂Se, were up to 0.8 below them."}, "notes": ["The hole leaves the supercell charged. The screening part includes a correction of +0.66 eV for its periodic images, with the electrons' permittivity of 3.3 that our DFT code gives in r²SCAN.", "Counted from the valence band's top, as the known error's measurements of such crystals are too, a shift tells as much of that top as of the atom's charge. Counted from the Fermi level, as most spectra are, the line would lie higher by up to that top's real distance from the conduction band. The top is r²SCAN's, whose error differs between kinds of state, so a small shift between two crystals with unlike tops may be the functional's.", "A positive shift is a higher binding energy than the reference's. The initial-state part is from the level's depth in the ground state, and the screening part is positive where the hole is screened less well than in the reference. Satellites, vibrations and surfaces are left out.", "The level's depth is from the crystal's own cell, and the screening part from two runs of the supercell with the same settings, with the hole and without. There the hole's atom is a species of its own, and the others may have softer PAW files.", "The reference was calculated at its measured structure.", "The remaining notes are on the crystal's structure and ground state.", "The gap in r²SCAN is typically 20 to 30% too narrow, by our tests."], "structure": {"cell": {"a": 7.622}, "sites": [["Zn", "8c", 0.1711, 0.1711, 0.1711], ["B", "12d", 0.25, 0.5, 0], ["O", "24g", 0.1429, 0.1429, 0.425], ["S", "2a", 0, 0, 0]], "relaxed_in": "r²SCAN", "starting_structure": "a measured one from the Crystallography Open Database"}, "values": {"binding_energy_from_the_valence_band_top_eV": 160.65, "binding_energy_shift_eV": -0.16, "initial_state_part_eV": -1.57, "screening_part_eV": 1.4, "counted_from": "the valence band's top", "reference_counted_from": "the Fermi level"}, "ground_state": {"method": "r²SCAN", "program": "our DFT code", "energy_above_hull_meV_per_atom": 0, "magnetic_order": "none"}, "run_times": {"this_property": ["Our DFT code, r²SCAN DFPT permittivity and Born charges with their ground state (23 atoms, 4×4×4 k-mesh): 33 s on 16 vCPUs (Intel Xeon).", "pydefect, image-charge correction: 2 s on 4 vCPUs (AMD EPYC).", "Its runs, timed or not, include those on its reference."]}}